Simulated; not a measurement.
{"property": "XPS core-level shifts at a defect", "host": "SiGe, ordered as zinc blende (the real alloy is random)", "formula": "SiGe", "space_group": "F-43m", "defect": "P on a site of Ge", "symbol": "P_Ge(+1)", "charge": 1, "series": ["Core-level shifts of the host's atoms around a guest on a site of Ge in SiGe, ordered as zinc blende (the real alloy is random)"], "method": "Every value is calculated by DFT, and not measured, in the plane-wave PAW program VASP 6.6.1. The cell has 216 sites, on a lattice from r²SCAN in our DFT code, with one mean-value k-point, a cutoff of 410 eV, a finer grid for the density than usual and the PAW files Ge_GW, P_GW and Si_GW. The Ge that gets a hole has Ge_d_GW instead, whose d shell is in the valence, both with the hole and without, but not in the relaxation or the table of atoms. The start is the lowest state of this charge in an earlier search of many sites, shapes and spins, in r²SCAN and HSE06. Its relaxation is in the meta-GGA r²SCAN, as a closed shell. That state's bonds, charges and core levels are used to choose at most three atoms, within 5.5 Å of the defect. On that structure, r²SCAN, the screened hybrid HSE06 and the GGA PBEsol give each one's binding energy as the difference of two total energies (ΔSCF), without and with a whole core hole. Its electron leaves the cell, the valence electrons relax, and the atoms and the other core electrons are held. The hole has no spin, and there is no spin–orbit coupling. Such an energy holds a constant of the PAW file, so only its shift is given, from a reference in the same supercell. Our own code aligns each cell with the perfect one by its far atoms' core levels, and takes out the potential of a charged defect's images, as Kumagai and Oba's point charges (Phys. Rev. B 89, 195205) in the crystal's calculated static permittivity. Bader charges are from critic2, with the smooth valence density summed in the whole density's basins, so they can differ from all-electron ones. The warm-ups start from neutral atoms' density, which in a charged cell draws a harmless warning from VASP's mixer (BRMIX).", "definitions": "A positive shift is to a higher binding energy. It's that between two peaks of one sample, with one Fermi level, in the limit of few defects. A defect that moves the Fermi level also moves all the peaks together, which isn't counted. A charged defect's own potential is counted, with no screening by free carriers or by a nearby defect of the other sign. The initial-state part is from the Kohn–Sham core level in the ground state, and the screening part is the rest, which is negative where the electrons screen the hole better than at the reference. The final state is the one that an SCF with a closed shell reached, and there are no satellites, widths or intensities. Few atoms lie beside a dilute defect, so a shift doesn't show that its peak could be seen. A small v is a vacancy.", "lab_check": "This method missed its lab check, whose mark was a mean miss of 25%. On 36 shifts of a host's atom with one or two known bonds changed, r²SCAN's mean miss was 0.63 eV, or 56% of the measured shifts' mean size (59% in HSE06 and 52% in PBEsol). Of the 34 that were measured at 0.3 eV or more, it gave 33 the right sign and 1 almost no shift, but it gave the smaller shift of Si–H in silicon the wrong sign. All are lines of O, C, Si, Ge or As, so no metal's line was checked, and none was measured at a lone defect in a bulk crystal. They are of the same bond at a surface, at an interface or in a film, where its strain, screening and charge differ. Our shift was too large in 13 of the 14 where our defect was charged (mostly O–H), and too small in 15 of the 22 where it was neutral. On 6 shifts between two forms of a guest, mostly in heavily doped or implanted samples, r²SCAN's mean miss was 2.55 eV (89%), with every sign right. Most of that miss is from two shifts in SiO₂ between forms of opposite charge, which it made about 2.5 times too large.", "known_error": "In our tests in r²SCAN, a cell about twice as large moved 35 shifts at 16 charged defects by a mean 0.02 eV (1.5% of their mean size) and at most 0.08, and 12 shifts at 6 neutral ones by a mean 0.04 eV (6%) and at most 0.15, at a deep defect in silicon. A cutoff of 600 eV with harder PAW files for the light elements moved 20 shifts by a mean 0.01 eV (0.7%). Like atoms' core levels in the perfect cells differ by up to 0.04 eV, and mostly by under 0.01, so a shift of under 0.1 eV means little. Searching 61 defects again, with three times the random moves, found a lower state at 7 of their 183 stable charges (4%).", "notes": ["P's own line isn't given, as this defect is the reference for P's other forms in this crystal.", "With one k-point, atoms that should be alike beside a deep defect in silicon can differ in their places and shifts, and the most shifted of them is the one given. This host's narrow gap probably gives it the same error.", "In our tests on a few gas molecules, the frozen core of this PAW file for Si made Si 2p shifts about 10% larger than all-electron ΔSCF's in PySCF with bonds to F or Cl, and about 20% with bonds to O."], "lines": [{"line": "Si 2p", "atom": "Si2", "which": "the Si whose bonds the defect changes most, or one of several such, which is on or near a site of its own, 2.4 Å from the nearest part of the defect", "neighbours_in_r²SCAN": "1 P at 2.36 Å and 3 Ge at 2.42 Å", "against": "the line of Si in the perfect crystal", "note": "With the hole the far atoms feel only part of the charge that they do of a hole in the perfect crystal (62% in PBEsol). So some charge may have fallen towards that hole, or another final state may lie close by, and this shift is less sure.", "shift_eV": {"r²SCAN": 0.79, "HSE06": 0.81, "PBEsol": 0.72}, "agreement_between_methods": "The three methods agree on the sign. They span 0.09 eV, or 12% of their mean size.", "parts_in_r²SCAN_eV": {"initial_state": 0.77, "screening": 0.02}, "alignment_and_images_included_in_r²SCAN_eV": 0.19, "reference_sites_in_r²SCAN": [{"neighbours": "4 Ge at 2.40 Å", "Bader_charge_e": 0.35}]}, {"line": "Ge 2p", "atom": "Ge12", "which": "of the Ge at and around the defect, the one with the largest initial-state shift, which is on or near a site of its own, 3.9 Å from the nearest part of the defect", "neighbours_in_r²SCAN": "4 Si at 2.40 to 2.42 Å", "against": "the line of Ge in the perfect crystal", "shift_eV": {"r²SCAN": 0.3, "HSE06": 0.31, "PBEsol": 0.29}, "agreement_between_methods": "The three methods agree on the sign. They span 0.02 eV, or 7% of their mean size.", "parts_in_r²SCAN_eV": {"initial_state": 0.31, "screening": -0.01}, "alignment_and_images_included_in_r²SCAN_eV": 0.19, "reference_sites_in_r²SCAN": [{"neighbours": "4 Si at 2.40 Å", "Bader_charge_e": -0.35}]}], "structure_in_r²SCAN": {"shape": "One P lies on a 4-fold site of Ge, with 4 Si at 2.36 Å.", "largest_force_eV_per_Å": 0.02, "triplet_above_the_closed_shell_at_this_structure_and_k_point_eV": 1.08, "nearest_and_most_shifted_atoms": {"columns": "atom, x, y and z (Å from the defect's middle), and initial-state shift (eV; Ge 2p and Si 2p) from its own site in the perfect crystal, or for one of the defect's own atoms from its reference. The initial-state shifts of Ge are rough here, with the d shell frozen, which has moved them by up to 0.6 eV, or more than their size", "rows": ["P1 0.000 0.000 0.000 –", "Si2 1.361 1.358 1.361 +0.77", "Si3 1.361 -1.361 -1.358 +0.77", "Si4 -1.358 -1.361 1.361 +0.77", "Si5 -1.360 1.360 -1.360 +0.76", "Ge6 -2.761 -2.763 -0.018 +0.32", "Ge7 2.763 2.761 -0.018 +0.32", "Ge8 2.763 0.019 -2.761 +0.32", "Ge9 -0.018 -2.763 -2.761 +0.32", "Ge10 -2.761 0.019 2.763 +0.32", "Ge11 -0.018 2.761 2.763 +0.32", "Ge12 -2.762 2.762 0.020 +0.32", "Ge13 -2.762 -0.019 -2.762 +0.32", "Ge14 0.020 2.762 -2.762 +0.32", "Ge15 2.764 -2.764 0.021 +0.32", "Ge16 2.764 -0.021 2.764 +0.32"]}, "primitive_cell_Å": ["2.7734 -2.7734 0.0000", "-2.7734 0.0000 -2.7734", "2.7734 2.7734 0.0000"], "supercell_matrix": [[3, 6, 3], [3, 0, 3], [3, 0, -3]], "nearest_image_Å": 16.6}, "run_times": ["r²SCAN relaxation in VASP, with core levels and a triplet's single point (216 atoms): 1,611 s on 16 vCPUs (AMD EPYC).", "r²SCAN relaxation of the perfect cell in VASP, with core levels (216 atoms): 697 s on 16 vCPUs (AMD EPYC).", "r²SCAN single point in VASP, and its Bader charges in critic2, 2 runs (216 atoms): 804 to 859 s each on 16 vCPUs (AMD EPYC).", "r²SCAN single points without a core hole and with each, in VASP, from a semilocal warm-up, 4 runs (216 atoms): 891 to 1,622 s each on 16 vCPUs (AMD EPYC, Intel Xeon).", "HSE06 single point without a core hole, in VASP, from a semilocal warm-up, 4 runs (216 atoms): 1,631 to 2,437 s each on 16 vCPUs (AMD EPYC, Intel Xeon).", "HSE06 single point with a core hole, in VASP, from a semilocal warm-up, 4 runs (216 atoms): 1,538 to 1,731 s each on 16 vCPUs (AMD EPYC, Intel Xeon).", "PBEsol single points without a core hole and with each, in VASP, from a semilocal warm-up, 4 runs (216 atoms): 280 to 681 s each on 16 vCPUs (AMD EPYC, Intel Xeon).", "PBEsol single point without a core hole, in VASP, from a semilocal warm-up (216 atoms): 227 s on 16 vCPUs (Intel Xeon)."]}